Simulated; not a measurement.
{"formula": "Sr2CeNpP4", "space_group": "P2/m", "property": "relaxed structure and formation energy", "method": {"name": "r²SCAN+rVV10", "program": "dft", "known_error": "On compounds of Pa to Cm in our tests, with or without rVV10, it missed over 50 measured formation enthalpies by 0.07 to 0.08 eV per atom and 147 volumes by 2.2% on average."}, "notes": ["A learned potential took the relaxation's first steps, and DFT finished it. No distortion of lower symmetry was looked for, except any that an order of spins or orbitals brings, so the crystal may be unstable against one.", "The values with spin–orbit coupling rest on a further run, with no atom moved and the spins started along c. All the others leave it out. With Pa to Cm we haven't tested the coupling's effect on the formation energy against measurement, and it can differ much between functionals and between programs.", "The hull is built from a list of measured and predicted phases of these elements, in the same method. Most of those were relaxed by a learned potential and then loosely by DFT, which in a few left the potential's cell as it was.", "In our tests the cohesive energies of Th to Cm missed by up to 1 eV per atom.", "A label such as Sr1 counts that element's sites, in the structure's order.", "Our list of phases has no other structure of this formula, so none was compared.", "r²SCAN leaves the 4f electron of trivalent Ce at the Fermi level, which can make an insulator a metal. A partly filled 4f shell has several states in r²SCAN, and a calculation can end in one that is up to 0.1 eV per atom above the lowest.", "A partly filled 5f shell has several states in r²SCAN, and a calculation can end in one that is up to 0.1 eV per atom above the lowest, with another gap and another ranking of the magnetic orders.", "The moments on neptunium are the spins alone, without the orbital moment, which opposes the spin and is usually as large or larger. The real moments on neptunium, and their order, may be quite different, or they may vanish.", "Neptunium has no stable isotope, so this crystal is radioactive.", "Its gap is called direct or indirect in the zone of the magnetic cell, which is twice as large as the crystal's primitive cell and folds its bands.", "r²SCAN+rVV10 can choose the wrong magnetic order, or give one to a crystal that really has none."], "caution": "Some of these results are doubtful; see the notes after them.", "structure": {"cell": {"a": 7.258, "b": 4.181, "c": 7.295, "beta": 109.26}, "sites": [["Sr", "1a", 0, 0, 0], ["Sr", "1e", 0.5, 0.5, 0], ["Ce", "1f", 0, 0.5, 0.5], ["Np", "1g", 0.5, 0, 0.5], ["P", "2m", 0.2422, 0, 0.7169], ["P", "2n", 0.2636, 0.5, 0.2838]], "relaxed_in": "r²SCAN+rVV10", "before_relaxation": {"source": "a calculated one from the Alexandria database", "space_group": "P2/m", "cell": {"a": 7.238, "b": 4.176, "c": 7.328, "beta": 109.23}, "sites": [["Sr", "1a", 0, 0, 0], ["Sr", "1e", 0.5, 0.5, 0], ["Ce", "1f", 0, 0.5, 0.5], ["Np", "1g", 0.5, 0, 0.5], ["P", "2m", 0.2448, 0, 0.7155], ["P", "2n", 0.2692, 0.5, 0.2879]]}}, "values": {"formation_energy_eV_per_atom": -1.423, "energy_above_hull_meV_per_atom": 11, "cohesive_energy_eV_per_atom": 4.84, "band_gap_eV": 0.57, "gap_is_direct": false, "least_direct_gap_eV": 0.65, "density_g_per_cm3": 5.37, "volume_Å3_per_atom": 26.12, "magnetic_order": "antiferromagnetic", "kind_of_order_is_decided_in_this_method": true, "net_moment_μB_per_formula_unit": 0.0, "formation_energy_with_spin_orbit_eV_per_atom": -1.425, "band_gap_with_spin_orbit_eV": 0.48, "dimensions_of_bonding": 3, "is_polar": false, "nearest_neighbours_Å": {"Np–P": 2.82, "Ce–P": 2.85, "Sr–P": 3.09}, "neighbours": {"Sr1": "6 P at 3.12 Å [SrP₆ octahedron, angles 84 to 96°]", "Sr2": "6 P (2 at 3.09 and 4 at 3.10 Å) [SrP₆ octahedron, angles 84 to 96°]", "Ce": "6 P at 2.85 Å [CeP₆ octahedron, angles 84 to 96°]", "Np": "6 P (2 at 2.82 and 4 at 2.83 Å) [NpP₆ octahedron, angles 85 to 95°]", "P1": "1 Np at 2.82 Å, 2 Ce at 2.85 Å and 3 Sr (2 at 3.10 and 1 at 3.12 Å)", "P2": "2 Np at 2.83 Å, 1 Ce at 2.85 Å and 3 Sr (1 at 3.09 and 2 at 3.12 Å)"}, "lowest_mixture_of_other_formulas": [{"formula": "SrCeP2", "space_group": "R-3m", "share_of_atoms": 0.4, "formation_energy_eV_per_atom": -1.504, "structure_is_from": "Alexandria"}, {"formula": "SrP", "space_group": "P-62m", "share_of_atoms": 0.3, "formation_energy_eV_per_atom": -1.258, "structure_is_from": "the Materials Project"}, {"formula": "CeNp5P6", "space_group": "C2/m", "share_of_atoms": 0.3, "formation_energy_eV_per_atom": -1.516, "structure_is_from": "Alexandria"}], "energy_above_that_mixture_meV_per_atom": 11}, "notes_on_the_results": {"notes": ["Through its 6 P, Sr1 shares edges with 6 Sr, 4 Ce and 2 Np, and corners with 6 Np. Through its 6 P, Sr2 shares edges with 6 Sr, 2 Ce and 4 Np, and corners with 6 Ce. Through its 6 P, Ce shares edges with 6 Sr, 2 Ce and 4 Np, and corners with 6 Sr. Through its 6 P, Np shares edges with 6 Sr, 4 Ce and 2 Np, and corners with 6 Sr.", "The formation energy is relative to fcc Sr (ferromagnetic in r²SCAN+rVV10, unlike the real metal; the moments lower that metal by about 8 meV per Sr atom), fcc Ce, α-Np and black P (measured enthalpies usually start from red P or else from white P, which lies higher).", "Spin–orbit coupling changes the gap by at most a third, and on average narrows the direct gaps by under a third of the least one, so the bands are taken not to be inverted by it.", "At its size, the gap in r²SCAN+rVV10 is typically 20 to 40% too narrow, by our tests, and can be under half the real one.", "Its Ce comes out tetravalent, with no moment, which is doubtful in a compound without N, O, F or Cl: in our tests Ce was trivalent in all 30 such compounds that had a gap and a measured structure, though most of their formulas ask for that. So the real crystal, if it exists, may have moments on Ce, and then a narrower gap or none, whatever the method's usual error."]}, "run_times": {"relaxation_and_ground_state": ["The learned potential PET-OMat, first guess at the structure, which DFT may not use (8 atoms): 7 s on 4 vCPUs (Intel Xeon).", "r²SCAN+rVV10 single point (8 atoms, 48 k-points, spin-polarised): 70 s on 4 vCPUs (Intel Xeon).", "r²SCAN+rVV10 single point, 21 runs (spin-polarised): from 19 s (8 atoms, 200 k-points, light settings) to 4.7 min (32 atoms, 60 k-points) on 16 vCPUs, summing to 25 min.", "r²SCAN+rVV10 relaxation, 4 runs (spin-polarised): from 2.4 min (16 atoms, 48 k-points, 4 steps) to 8.7 min (32 atoms, 24 k-points, 5 steps) on 16 vCPUs (Intel Xeon), summing to 17 min.", "r²SCAN+rVV10 single point with band energies, 4 runs (16 atoms, spin-polarised): from 60 s (30 k-points, bands at 12 k-points) to 2.8 min (120 k-points, bands at 111 k-points) on 16 vCPUs (Intel Xeon), summing to 7.0 min.", "r²SCAN+rVV10+SOC single point with band energies, 2 runs (16 atoms, 30 k-points): 7.6 min (bands at 12 k-points) and 13 min (with a search for the band edges over many further k-points) on 16 vCPUs (AMD EPYC).", "Together these used 19 vCPU-hours."]}}